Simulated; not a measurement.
{"formula": "Zn3MnS4", "space_group": "P3m1", "property": "piezoelectric response", "method": {"name": "r²SCAN, from the Berry phases and stresses of strained cells, the Born charges and the vibrations at Γ, at 0 K, with those charges from Berry phases, and with the electronic permittivity in HSE06, in its magnetic order and averaged over that order's domains", "program": "dft", "known_error": "In our tests of r²SCAN on three crystals like wurtzite, d₃₃ was 2 to 20% from the measured one, and a soft crystal's coefficients, or those whose electrons' and atoms' parts largely cancel, can be much further off; none of those tests was on a magnet."}, "notes": ["The coefficients are the independent ones of one structural domain, in Voigt's notation, with x along a and y in the plane of a and b. e is for a held strain, and d for a free crystal. Both change sign in the inverted crystal.", "The remaining notes are on the crystal's structure and ground state.", "r²SCAN can choose the wrong magnetic order, or give one to a crystal that really has none."], "caution": "Some of these results are doubtful; see the notes after them.", "structure": {"cell": {"a": 3.825, "c": 12.655}, "sites": [["Zn", "1a", 0, 0, 0], ["Zn", "1a", 0, 0, 0.4919], ["Zn", "1b", "1/3", "2/3", 0.2459], ["Mn", "1b", "1/3", "2/3", 0.745], ["S", "1a", 0, 0, 0.307], ["S", "1a", 0, 0, 0.8152], ["S", "1b", "1/3", "2/3", 0.0609], ["S", "1b", "1/3", "2/3", 0.5542]], "relaxed_in": "r²SCAN", "starting_structure": "a calculated one from the Materials Project"}, "values": {"largest_longitudinal_e_C_per_m2": 0.17, "largest_longitudinal_d_pC_per_N": 2.3, "largest_shear_d_pC_per_N": 5.0, "size_of_hydrostatic_d_pC_per_N": 0.6, "largest_longitudinal_g_mV_m_per_N": 32.4, "largest_thickness_coupling_k2_percent": 0.3, "largest_shear_thickness_coupling_k2_percent": 0.8, "largest_clamped_film_e31f_C_per_m2": 0.2, "largest_harvesting_figure_GPa": 0.58, "e_C_per_m2": {"e15": 0.12, "e22": -0.02, "e31": 0.13, "e33": -0.17}, "d_pC_per_N": {"d15": 4.9, "d22": -0.3, "d31": 1.4, "d33": -2.2}, "elastic_constants_GPa": {"C11": 113, "C12": 54.2, "C13": 46.6, "C33": 139, "C44": 24.1, "C14": -0.3}}, "ground_state": {"method": "r²SCAN", "program": "dft", "energy_above_hull_meV_per_atom": 10, "magnetic_order": "antiferromagnetic"}, "notes_on_the_results": {"notes": ["Those differ slightly, which adds to the error of any difference between the runs, and can by itself fail a check.", "Perturbation theory here doesn't take r²SCAN with spin, so the electronic permittivity, on which k² and g rest in part, is HSE06's. The field's k-mesh was a little too coarse. So HSE06's response is corrected by half of the change that PBEsol+U shows from that mesh to a converged one, since HSE06's electronic permittivity changed by about that share in our tests. Uncorrected, the mean electronic permittivity is 5.05. In our tests HSE06's electronic permittivity was 5% below the measured one in MnO, and 7 to 25% below PBEsol+U's in four oxides.", "The longitudinal e is largest in size along c, at −0.17 C/m². Of that, +0.73 comes from the electrons with the atoms held, and −0.90 from the atoms' shifts, which follow the vibration at 274 cm⁻¹ (66% S, 23% Zn and 11% Mn, by kinetic energy).", "A plate's most nearly longitudinal thickness vibration has a coupling k² of up to 0.3%, with the plate's normal along c. Along it, the static permittivity with the cell held is 8.3, and the stiffness against stretching is 139 GPa. A shear thickness vibration's k² is up to 0.8%, with the normal along a. Its motion is along (x, y, z) = (0.00, 0.05, 1.00), with an e of 0.12 C/m² in size and a stiffness at zero field of 24.1 GPa. The static permittivity along that normal is 7.9.", "In a film that its substrate holds in the plane, the transverse coefficient e₃₁,f, which is the charge on its faces for a stretch in the plane, is up to 0.20 C/m² in size, with the film's normal along (x, y, z) = (0.00, −0.91, 0.41). With that normal, e₃₁,f is −0.20 C/m² for a stretch along (x, y, z) = (0.00, 0.41, 0.91), against −0.02 for one across that. Of the −0.20, +0.69 comes from the electrons with the atoms held, and −0.89 from the atoms' shifts. The harvesting figure e₃₁,f²/ε is up to 0.58 GPa, with the normal along (x, y, z) = (0.00, −0.91, 0.41), where the film's relative permittivity is 8.0.", "In size, the largest longitudinal d is 2.3 pC/N, along (x, y, z) = (0.00, −0.88, 0.48). The largest voltage coefficient g of a plate with electrodes on its faces, which is d over the free crystal's permittivity, both along its normal, is 32.4 mV m/N, along (x, y, z) = (0.00, −0.88, 0.48). The largest shear coefficient of any cut is 5.0 pC/N in size, with the field along a, and the shear in a plane that contains the field. The hydrostatic coefficient, which is the polarisation that an equal pressure on all sides gives, is 0.6 pC/N in size. For a field along the polar axis, in whichever sense gives the larger result, the least of the three principal strain coefficients is −1.5 pC/N.", "The electrons' and the atoms' parts largely cancel, so e and the figures that follow from it are rough.", "For comparison, the crystal was relaxed again and calculated wholly in PBEsol, with a U of 3.9 eV on Mn. Its volume there is 0.7% smaller. Its gap on the k-mesh is then 2.19 eV. That gives a largest longitudinal e of 0.18 C/m² and d of 2.9 pC/N. That relaxation, and any run in PBEsol with phonons or Berry phases, count in this record's times, but not in its values.", "The remaining notes are on the crystal's structure and ground state.", "A non-collinear magnetic order, of which none was calculated, is likely to be lower.", "In its magnetic order, a distortion shifts atoms by up to 0.03 Å, which is averaged out in the structure that is given.", "Without a U, the gap in r²SCAN of a compound with moments on an open d shell can be several times too narrow."]}, "run_times": {"this_property": ["r²SCAN finite-difference Γ-point phonons with their ground state (32 atoms, 25 k-points, spin-polarised): 18 min on 16 vCPUs (AMD EPYC).", "r²SCAN single point with Berry-phase polarisation, 3 runs (32 atoms, spin-polarised): from 1.9 min (80 k-points) to 2.9 min (4×4×4 k-mesh) on 4 vCPUs (Intel Xeon), summing to 6.8 min.", "r²SCAN single point with Berry-phase polarisation, 48 runs (32 atoms, spin-polarised): from 18 s (4×4×4 k-mesh) to 3.0 min (80 k-points) on 16 vCPUs, summing to 70 min.", "r²SCAN single point with Berry-phase polarisation, 7 runs (32 atoms, spin-polarised): from 4 s (4×4×4 k-mesh) to 6 s (80 k-points) on one H100 GPU, summing to 35 s.", "HSE06 single point (32 atoms, 9 k-points, spin-polarised): 39 s on 16 vCPUs (AMD EPYC).", "HSE06 DFPT permittivity and Born charges with their ground state (32 atoms, 9 k-points, spin-polarised): 55 min on 32 vCPUs (AMD EPYC).", "PBEsol+U single point, 3 runs (32 atoms, spin-polarised): from 34 s (18 k-points) to 2.4 min (64 k-points) on 4 vCPUs (Intel Xeon), summing to 5.0 min.", "PBEsol+U single point with band energies (32 atoms, 64 k-points, bands at 44 k-points, spin-polarised): 5 s on one H100 GPU.", "PBEsol+U single point with band energies (32 atoms, 64 k-points, bands at 5 k-points, spin-polarised): 81 s on 4 vCPUs (Intel Xeon 6975P-C).", "PBEsol+U single point with band energies, 2 runs (32 atoms, 64 k-points, spin-polarised): 36 s (bands at 5 k-points) and 44 s (bands at 44 k-points) on 16 vCPUs (AMD EPYC).", "PBEsol+U DFPT permittivity and Born charges with their ground state (32 atoms, 9 k-points, spin-polarised): 41 s on one H100 GPU.", "PBEsol+U DFPT permittivity and Born charges with their ground state (32 atoms, 25 k-points, further k-points of its own for the field's response, spin-polarised): 3.3 min on 16 vCPUs (AMD EPYC).", "PBEsol+U relaxation (32 atoms, 18 k-points, spin-polarised, 5 steps): 57 s on 4 vCPUs (Intel Xeon Platinum 8488C).", "PBEsol+U DFPT Γ-point phonons, permittivity and Born charges with their ground state (32 atoms, 25 k-points, further k-points of its own for the field's response, spin-polarised): 5.2 min on 16 vCPUs (AMD EPYC).", "PBEsol+U single point with Berry-phase polarisation, 9 runs (32 atoms, 4×4×4 k-mesh, spin-polarised): 95 s to 2.3 min each on 4 vCPUs, summing to 17 min.", "Together these used 58 vCPU-hours and 81 s of an H100."]}}